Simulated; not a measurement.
{"material": "amorphous Ge₂₂Sb₂₂Te₃₂Se₂₄", "nominal_atomic_percent": {"Ge": 22.0, "Sb": 22.0, "Se": 24.0, "Te": 32.0}, "how_its_cells_were_made": "A learned potential (a NEP) cooled 6 melts of about 100 atoms (starting temperature 1200 K) at 0.7 to 2.1 K/ps, under 0.3 GPa, and another, PET-MAD, annealed them. VASP, in r²SCAN+rVV10 without spin, then relaxed each glass's atoms and volume at 0 K. The melts were cooled under a load, which was chosen to bring six trial glasses near their measured densities. So fast a quench leaves more disorder than a real glass has, and the composition may really crystallise or unmix.", "cell": "Number 2 of 6. One cell's values scatter about the glass's.", "atoms_in_the_cell": {"Ge": 22, "Sb": 22, "Se": 24, "Te": 32}, "structure": {"method": "A learned potential's quench, last relaxed in r²SCAN+rVV10 by our DFT code.", "cubic_cell_side_angstrom": 14.739, "positions_angstrom": {"Ge": [[13.23, 8.64, 7.0], [4.58, 10.01, 6.64], [11.34, 7.55, 3.65], [8.74, 12.77, 4.21], [9.32, 5.44, 10.32], [0.61, 10.68, 14.07], [3.75, 4.89, 1.5], [1.04, 12.45, 2.24], [1.8, 12.24, 5.63], [9.53, 2.97, 10.65], [5.76, 8.09, 8.16], [4.21, 11.19, 3.06], [8.71, 2.38, 13.0], [1.69, 9.7, 8.89], [12.17, 3.76, 8.64], [12.87, 14.27, 4.77], [12.4, 12.11, 0.08], [7.17, 13.07, 12.3], [12.6, 1.94, 2.04], [8.68, 2.02, 8.5], [10.55, 12.87, 11.7], [1.62, 4.47, 13.99]], "Sb": [[4.58, 2.58, 5.17], [5.89, 3.97, 7.5], [11.46, 10.97, 2.4], [5.07, 9.41, 13.9], [5.45, 1.28, 0.44], [10.11, 5.38, 14.58], [3.82, 13.82, 14.24], [3.12, 6.32, 10.76], [8.97, 1.67, 2.43], [0.12, 9.63, 11.04], [0.72, 3.12, 10.66], [1.05, 0.3, 6.72], [10.61, 5.94, 7.96], [7.96, 8.77, 11.5], [7.44, 12.18, 8.03], [7.83, 9.0, 4.15], [9.79, 0.85, 6.32], [14.01, 14.08, 11.47], [4.32, 6.75, 4.5], [4.62, 2.38, 12.53], [14.63, 2.88, 6.04], [0.61, 4.26, 2.89]], "Se": [[2.62, 2.83, 1.76], [11.39, 13.99, 13.67], [0.8, 5.67, 11.75], [6.42, 6.68, 6.14], [8.88, 14.19, 10.69], [1.68, 8.73, 12.89], [14.43, 13.45, 0.52], [2.78, 10.0, 4.94], [7.38, 8.25, 14.08], [14.4, 1.12, 3.65], [12.54, 7.53, 8.98], [4.12, 5.2, 13.91], [11.93, 3.02, 10.93], [14.45, 4.43, 8.34], [2.28, 10.53, 1.49], [7.69, 0.37, 14.0], [6.4, 1.7, 8.99], [13.72, 3.87, 0.93], [8.48, 3.89, 6.91], [14.51, 10.59, 7.59], [5.59, 4.95, 3.02], [2.04, 2.11, 13.02], [12.37, 12.64, 10.13], [12.89, 10.31, 13.36]], "Te": [[1.34, 12.1, 11.78], [3.4, 11.62, 8.43], [12.37, 8.48, 1.44], [5.44, 10.11, 11.2], [1.96, 6.72, 2.08], [8.19, 9.5, 8.3], [10.8, 14.16, 2.75], [2.81, 13.87, 3.47], [11.03, 2.68, 14.19], [8.63, 10.73, 1.95], [6.07, 11.97, 5.51], [3.31, 3.67, 9.69], [0.07, 7.56, 5.24], [10.89, 3.21, 3.82], [1.24, 0.27, 9.55], [10.0, 12.79, 6.92], [6.81, 6.17, 10.24], [4.62, 14.38, 11.54], [11.1, 9.34, 5.59], [12.4, 1.35, 7.53], [9.33, 11.01, 12.99], [3.81, 0.54, 7.04], [2.36, 7.28, 8.15], [12.89, 5.66, 4.63], [8.99, 6.54, 3.28], [7.5, 4.44, 14.03], [2.51, 4.39, 5.76], [10.66, 6.8, 12.17], [14.16, 11.77, 4.19], [5.48, 8.64, 2.58], [5.82, 12.0, 0.32], [7.26, 0.42, 4.33]]}}, "density": {"method": "The volume that VASP's r²SCAN+rVV10 gave after the learned potential's quench.", "known_error": "It was about 4% under the measured density in 32 chalcogenide glasses and films.", "g_per_cm3": 5.32}, "thermal_conductivity": {"method": "Calculated by the harmonic theory of Allen and Feldman, in r²SCAN+rVV10 without spin, by our plane-wave PAW DFT code. That relaxed the cell's atoms again at its volume, to 0.003 eV/Å, and found its force constants by perturbation theory, at 300 eV and Γ. They were interpolated to 4×4×4 wavevectors, with the long-ranged forces of the Born charges. A mode's diffusivity sums its couplings to the others by the heat flux, and we gave that sum's delta function a Gaussian's standard deviation of 0.32 meV, which is four spacings of the lower half of the modes. The modes have Bose–Einstein statistics, and the structure is frozen at every temperature. Anharmonicity, the long free paths of sound waves, any electrons' heat and a film's interfaces are left out.", "known_error": "It usually reads low, and it failed its check on changes. For about 35 chalcogenide glasses and films at room temperature, it gave a median of about 0.75 of the measured value, and 0.6 to 1.15 for eight in ten. Most bulk selenides read about 0.7, as did Ge₂Sb₂Te₅, the best-measured film, while one laboratory's films and two Te-rich glasses mostly read high. It followed the changes among bulk Ge–Ga–Se glasses, but among like tellurides it did worse than assuming none. Other temperatures are unchecked, and many such glasses soften or crystallise below 600 K.", "at_300_k_w_per_m_k": 0.154, "along_x_y_and_z_at_300_k_w_per_m_k": [0.161, 0.149, 0.152], "by_temperature_w_per_m_k": {"100 K": 0.142, "150 K": 0.149, "200 K": 0.152, "250 K": 0.153, "300 K": 0.154, "400 K": 0.155, "500 K": 0.155, "600 K": 0.155}}, "dielectric_response": {"method": "Perturbation theory in r²SCAN+rVV10 by our DFT code, on one shifted k-point, with the ions' part from the harmonic modes at Γ. One soft mode can dominate that part in a cell.", "known_error": "These weren't checked against measurements, and defect levels in a quenched cell's gap can inflate them. In 99 chalcogenide cells the electronic constant was a median 6% above that of a method in VASP, and the static one 9%. In this cell, the program warned that the k-points may be too few for this response.", "electronic_dielectric_constant": 16.0, "static_dielectric_constant": 29.9, "mean_born_charges_e": {"Ge": 2.35, "Sb": 2.77, "Se": -2.38, "Te": -1.74}}, "notes_on_the_results": {"remarks": ["1 of the 6 melts showed Bragg peaks at first, and ended amorphous only when cooled again, faster."]}, "run_times": ["r²SCAN+rVV10 relaxation, perturbation theory with a field and Allen–Feldman sums in our DFT code (100 atoms): 1,074 s on 16 vCPUs (AMD EPYC)."]}